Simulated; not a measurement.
{"formula": "CaF2", "space_group": "Fm-3m", "property": "the optical frequencies, with the atoms that move in each", "method": {"name": "lattice dynamics at Γ, starting from the crystal as relaxed in r²SCAN", "program": "our DFT code", "run_in": "r²SCAN", "as_run": ["Our DFT code calculated the vibrations at Γ by perturbation theory in r²SCAN, for the relaxed crystal."], "in_general": "The harmonic frequencies at the zone centre of the primitive cell are calculated in the ground state's own method and magnetic order, for a metal or an insulator. They leave out the longitudinal shift, anharmonicity and the rest of the zone, so they can't show that a crystal is stable. Against 15 or more crystals' measurements, r²SCAN's and HSE06's highest frequency was typically 2 or 3% off, more if soft. Our DFT code gives the force constants, or VASP the forces on displaced atoms, from which our own scripts take them. The scripts impose the crystal's symmetry and the acoustic sum rule, and find the modes."}, "notes": ["Our DFT code calculated the vibrations at Γ by perturbation theory in r²SCAN, for the relaxed crystal."], "values": {"lowest_optical_vibration_at_Γ_in_cm⁻¹": 262, "highest_vibration_at_Γ_without_the_longitudinal_shift_in_cm⁻¹": 328}, "structure": {"cell": {"a": 5.439}, "sites": [["Ca", "4a", 0, 0, 0], ["F", "8c", 0.25, 0.25, 0.25]], "relaxed_in": "r²SCAN", "starting_structure": "a measured one from the Crystallography Open Database"}, "notes_on_the_results": {"notes": ["Optical vibrations at Γ in cm⁻¹, each with the element that has the largest share of its kinetic energy: 262 (×3, 51% F), 328 (×3, 100% F). In a polar crystal these are the transverse frequencies.", "Each element's frequency in cm⁻¹, if one of its atoms moved in every primitive cell, all in step, with the other atoms held, as a root mean square over sites and directions: Ca 183 and F 267. That leaves out the forces between an atom and its own copies, the nearest 3.8 Å away, so an atom that moved alone could be far faster. The root mean square of all the frequencies at Γ, with the three acoustic ones as zero, is 242 cm⁻¹."]}, "run_times": {"this_calculation": ["Our DFT code, r²SCAN DFPT Γ-point phonons with their ground state (3 atoms, 6×6×6 k-mesh): 15 s on 4 vCPUs (Intel Xeon)."]}}